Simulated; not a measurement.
{"formula": "C16H28N10NiO10", "space_group": "P-1", "property": "magnetic ground state among collinear orders", "method": {"name": "r²SCAN+rVV10", "program": "dft", "known_error": "On insulators without a U in our tests, it told rightly whether a magnet has a net moment or is an antiferromagnet in 124 of 135, missed measured ordered moments by 0.4 μB on average, and gave an order to 9 of 22 that really have none. Its competing phases and elements may have used any of our builds. Put on one zero, their energies agreed within 0.13 meV per atom in nine of ten, but about one magnetic run in fifty ended in another state."}, "notes": ["The moments are spins alone, and a site's is that within a sphere whose radius is about 0.4 of its atom's shortest bond.", "A label such as N1 counts that element's sites, in the structure's order.", "Without a U, the gap in r²SCAN+rVV10 of a compound with moments on an open d shell can be several times too narrow."], "caution": "Some of these results are doubtful; see the notes after them.", "structure": {"cell": {"a": 7.468, "b": 8.96, "c": 8.992, "alpha": 95.76, "beta": 106.85, "gamma": 95.74}, "sites": [["Ni", "1a", 0, 0, 0], ["C", "2i", 0.0701, 0.857, 0.3057], ["C", "2i", 0.139, 0.79, 0.5792], ["C", "2i", 0.2474, 0.0718, 0.3466], ["C", "2i", 0.2546, 0.6631, 0.5957], ["C", "2i", 0.2753, 0.0215, 0.489], ["C", "2i", 0.4, 0.6362, 0.7206], ["C", "2i", 0.4361, 0.3119, 0.8611], ["C", "2i", 0.4513, 0.6027, 0.2293], ["O", "2i", 0.014, 0.5447, 0.8226], ["O", "2i", 0.1148, 0.2241, 0.0615], ["O", "2i", 0.2425, 0.9566, 0.9452], ["O", "2i", 0.3101, 0.3746, 0.8994], ["O", "2i", 0.4784, 0.1837, 0.8914], ["N", "2i", 0.1188, 0.9684, 0.2327], ["N", "2i", 0.1619, 0.885, 0.4611], ["N", "2i", 0.2108, 0.5387, 0.4859], ["N", "2i", 0.3192, 0.4372, 0.536], ["N", "2i", 0.4351, 0.4962, 0.678], ["H", "2i", 0.0298, 0.243, 0.7478], ["H", "2i", -0.0101, 0.7435, 0.5464], ["H", "2i", 0.0467, 0.3019, 0.0991], ["H", "2i", 0.0539, 0.4875, 0.2893], ["H", "2i", 0.1843, 0.274, 0.9983], ["H", "2i", 0.1326, 0.5031, 0.8454], ["H", "2i", 0.1728, 0.862, 0.6915], ["H", "2i", 0.306, 0.1763, 0.3191], ["H", "2i", 0.3264, 0.9017, 0.0187], ["H", "2i", 0.3228, 0.0461, 0.9337], ["H", "2i", 0.3244, 0.5365, 0.147], ["H", "2i", 0.3631, 0.0678, 0.6058], ["H", "2i", 0.4088, 0.682, 0.3083], ["H", "2i", 0.475, 0.702, 0.8325]], "relaxed_in": "r²SCAN+rVV10", "starting_structure": "a measured one from the Crystallography Open Database"}, "values": {"magnetic_order": "ferromagnetic", "kind_of_order_is_decided_in_this_method": false, "net_moment_μB_per_formula_unit": 2.0, "magnetisation_T": 0.041, "site_moments_μB": {"Ni": 1.69, "N1": 0.03}}, "ground_state": {"method": "r²SCAN+rVV10", "program": "dft", "energy_above_hull_meV_per_atom": 188}, "notes_on_the_results": {"notes": ["Its volume ends 6% smaller than in the measured structure from which it began. The calculation leaves out thermal and zero-point expansion.", "The magnetic order is undecided, since the lowest states are too close to rank with confidence. One of them has opposed spins and no net moment, and the values are for another. The spins lie 7.5 Å or more apart and hardly couple, so they would be paramagnetic at all but the lowest temperatures.", "This is the lowest state found from nine collinear starts. With the full k-points, and relaxed only where that promised a gain, the best other state, in which the share of Ni–Ni pairs that are opposed is all at 7.47 Å, all at 8.96 Å and none at 8.99 Å, lies within 0.1 meV per Ni of it.", "Removing the spin costs 2.0 eV with no atom moved, so that wasn't relaxed."]}}